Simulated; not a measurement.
{"formula": "Cr4Al13Si4", "space_group": "F-43m", "property": "surface energy and work function", "of": {"face": "(1 1 0)", "terminations": ["Cr2Al5Si2, with CrAl4 at 1.45 Å beneath it as cut", "CrAl4, with 2 Si at 0.46 Å beneath it as cut"]}, "method": {"name": "r²SCAN on a slab", "program": "dft"}, "notes": ["Those differ slightly, which adds to the error of any difference between the runs, and can by itself fail a check.", "The cut breaks 24.1 Al–Al (2.86 to 2.94 Å), 8.4 Al–Si (2.39 to 2.78 Å), 7.2 Cr–Al (2.45 to 2.74 Å), 4.8 Cr–Si (2.37 Å) and 3.6 Cr–Cr (2.82 Å) bonds per nm², for the two new faces together.", "The slab's two sides differ, so its energy and stress are their means, and any pair of numbers is in the order of the terminations.", "The slab is bare and stoichiometric. A learned potential (PET-OMat) chose its cut and starting positions, from which r²SCAN relaxed it, with its middle held.", "The remaining notes are on the crystal's structure and ground state.", "r²SCAN puts the magnetic metals Cr, Fe and Co too low in energy beside many of their compounds, so one that has been made can seem unstable, most of all where that element is among its competing phases.", "r²SCAN can give a metal moments that are too large, or that the real one lacks, and can choose the wrong order."], "caution": "Some of these results are doubtful; see the notes after them.", "structure": {"cell": {"a": 10.839}, "sites": [["Cr", "16e", 0.342, 0.342, 0.342], ["Al", "4a", 0, 0, 0], ["Al", "24f", 0.3095, 0, 0], ["Al", "24g", 0.5584, 0.25, 0.25], ["Si", "16e", 0.1275, 0.1275, 0.1275]], "relaxed_in": "r²SCAN", "starting_structure": "a calculated one from the Materials Project", "slab": {"atoms": 63, "thickness_A": 11.5, "surface_cell": {"a": 7.66, "b": 10.84, "gamma": 90.0}}}, "values": {"mean_surface_energy_J_per_m2": null, "work_function_eV": null}, "ground_state": {"method": "r²SCAN", "program": "dft", "energy_above_hull_meV_per_atom": 29, "magnetic_order": "ferromagnetic"}, "notes_on_the_results": {"notes": ["The slab, or the cell that it's set against, may not have kept the crystal's state of spins and orbitals. So its figures are unreliable, and none is given as a value."], "on_the_method": {"known_error": "None applies, since it gives no value."}}, "run_times": {"this_property": ["The learned potential PET-OMat, first guess at the structure, which DFT may not use (21 atoms): 7 s on 4 vCPUs (Intel Xeon).", "The learned potential PET-OMat, screening and relaxations of candidate slabs, 4 runs: from 51 s (at most 96 atoms, 1 face) to 4.0 min (at most 96 atoms, 4 faces) on 16 vCPUs (AMD EPYC), summing to 9.6 min.", "r²SCAN relaxation in a fixed cell, 4 runs (spin-polarised, cell with vacuum): from 7.9 min (42 atoms, 25 k-points, 5 steps) to 40 min (63 atoms, 20 k-points, 7 steps) on 16 vCPUs (AMD EPYC), summing to 82 min.", "r²SCAN relaxation in a fixed cell, 2 runs (spin-polarised, cell with vacuum): 31 min (63 atoms, 20 k-points, 4 steps) and 2.0 h (84 atoms, 15 k-points, 7 steps) on 32 vCPUs (AMD EPYC).", "r²SCAN single point, 9 runs (spin-polarised): from 76 s (21 atoms, 704 k-points) to 7.6 min (84 atoms, 40 k-points, cell with vacuum) on 16 vCPUs (AMD EPYC), summing to 26 min.", "r²SCAN relaxation in a fixed cell, with its SCF unconverged, 2 runs (spin-polarised, cell with vacuum): 28 min (63 atoms, 20 k-points) and 46 min (84 atoms, 15 k-points) on 16 vCPUs (AMD EPYC).", "r²SCAN single point (42 atoms, 440 k-points, spin-polarised): 63 min on 16 vCPUs (AMD EPYC).", "Together these used 150 vCPU-hours.", "These runs were for 6 cuts of its faces together."]}}